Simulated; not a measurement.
{"formula": "Zr2Co3Ir", "space_group": "R-3m", "property": "surface energy and work function", "of": {"face": "(1 0 -1 1)", "terminations": ["half a plane of Zr, with Co at 0.46 Å beneath it as cut", "half a plane of Zr, with Co2Ir at 1.54 Å beneath it as cut"]}, "method": {"name": "r²SCAN on a slab", "program": "dft", "known_error": "In our r²SCAN tests on four faces of Fe and Ni, work functions were 0.25 to 1.0 eV too low, and Fe's mean surface energy matched measurement; other magnets' are untested."}, "notes": ["The slab was started in the crystal's magnetic order, and no other was tried at the face.", "The surface stress is rough: in our test on one face of a metal, it went from 0.8 to 1.9 N/m with the mesh and the thickness.", "The moments are sizes, for each element's outermost atoms, however deep those lie. Each is within a sphere whose radius is about 0.4 of its atom's shortest bond, so a change in that bond at the face changes the value by that alone.", "The cut leaves half of one plane on each side, and a face that ends in a whole plane can have very different values.", "The cut breaks 29.1 Zr–Co (2.85 to 3.21 Å), 11.2 Zr–Ir (2.87 Å), 8.9 Co–Co (2.41 Å), 8.9 Zr–Zr (3.04 to 3.11 Å) and 4.5 Co–Ir (2.61 Å) bonds per nm², for the two new faces together.", "The slab's two sides differ, so its energy and stress are their means, and any pair of numbers is in the order of the terminations.", "The slab is bare and stoichiometric. A learned potential (PET-OMat) chose its cut and starting positions, from which r²SCAN relaxed it, with its middle held. A reconstruction may have been missed, and no other thickness was tried.", "The values leave out spin–orbit coupling.", "The remaining notes are on the crystal's structure and ground state.", "r²SCAN puts the magnetic metals Cr, Fe and Co too low in energy beside many of their compounds, so one that has been made can seem unstable, most of all where that element is among its competing phases.", "r²SCAN can give a metal moments that are too large, or that the real one lacks, and can choose the wrong order."], "structure": {"cell": {"a": 4.829, "c": 13.252}, "sites": [["Zr", "6c", 0, 0, 0.3851], ["Co", "9d", 0.5, 0, 0.5], ["Ir", "3a", 0, 0, 0]], "relaxed_in": "r²SCAN", "starting_structure": "a calculated one from the Alexandria database", "slab": {"atoms": 36, "thickness_A": 12.0, "surface_cell": {"a": 4.83, "b": 9.26, "gamma": 90.0}}}, "values": {"mean_surface_energy_J_per_m2": 2.45, "work_function_eV": [3.99, 3.34], "mean_tensile_surface_stress_averaged_over_directions_N_per_m": 2.6, "outer_atoms_move_out_from_slab_middle_A": [{"Zr": -0.21}, {"Zr": -0.2}], "moment_within_spheres_of_topmost_atoms_μB": [{"Co": 1.81}, {"Co": 1.8}], "their_moment_within_spheres_in_the_crystal_μB": [{"Co": 1.66}, {"Co": 1.66}]}, "ground_state": {"method": "r²SCAN", "program": "dft", "energy_above_hull_meV_per_atom": 36, "magnetic_order": "ferromagnetic"}, "notes_on_the_results": {"notes": ["Another cut of this face gives 2.39 J/m², as the mean of its two sides.", "Another cut of this face gives 2.49 J/m²."]}, "run_times": {"this_property": ["The learned potential PET-OMat, first guess at the structure, which DFT may not use (6 atoms): 6 s on 4 vCPUs (AMD EPYC).", "The learned potential PET-OMat, screening and relaxations of candidate slabs, 4 runs (at most 96 atoms): from 48 s (1 face) to 2.8 min (12 faces) on 16 vCPUs, summing to 5.2 min.", "r²SCAN relaxation in a fixed cell, 7 runs (spin-polarised, cell with vacuum): from 24 s (18 atoms, 64 k-points, 5 steps) to 6.0 min (36 atoms, 32 k-points, 6 steps) on 16 vCPUs, summing to 19 min.", "r²SCAN single point, 13 runs (spin-polarised): from 26 s (18 atoms, 144 k-points, cell with vacuum) to 10 min (36 atoms, 84 k-points, cell with vacuum) on 16 vCPUs, summing to 41 min.", "Together these used 17 vCPU-hours.", "These runs were for 7 cuts of its faces together."]}}